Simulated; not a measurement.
{"formula": "CdTe", "space_group": "F-43m", "property": "the elastic constants, and the bulk, shear and Young's moduli, in HSE06", "method": {"name": "small strains in HSE06, starting from the crystal as relaxed in HSE06", "program": "dft", "run_in": "HSE06", "as_run": ["The DFT code strained the relaxed crystal in HSE06. Its stresses are corrected for a coarse k-mesh by runs of r²SCAN."], "in_general": "The crystal is relaxed in HSE06, with D3 dispersion if its ground state is in HSE06+D3 or has layers, chains or molecules, and strained slightly along each independent direction, in its magnetic order. Each cell's atoms are relaxed on a coarse k-mesh, and r²SCAN's change of stress on a fine one corrects for that, except in magnetic, correlated or nearly gapless insulators. The moduli are Hill's means at 0 K. The DFT code relaxes the crystal and each strained cell's atoms, and gives the stresses. Our own scripts combine them and fit the constants."}, "notes": ["The DFT code strained the relaxed crystal in HSE06. Its stresses are corrected for a coarse k-mesh by runs of r²SCAN."], "values": {"bulk_modulus_in_HSE06_in_GPa": 39, "shear_modulus_in_HSE06_in_GPa": 15, "Young's_modulus_in_HSE06_in_GPa": 40}, "structure": {"cell": {"a": 6.573}, "sites": [["Cd", "4a", 0, 0, 0], ["Te", "4c", 0.25, 0.25, 0.25]], "relaxed_in": "HSE06", "starting_structure": "a measured one from the Crystallography Open Database"}, "notes_on_the_results": {"notes": ["Elastic constants in GPa (atoms relaxed under strains of about 1%): C₁₁ = 51.0, C₁₂ = 32.6, C₄₄ = 21.0.", "A polycrystal, by Hill's mean: bulk modulus 38.7 GPa, shear modulus 15.1 GPa, Young's modulus 40.1 GPa, Poisson's ratio 0.33.", "Held at the hybrid's lattice and not its own, and with its atoms relaxed, r²SCAN gives a bulk modulus of 39.0 GPa and a shear modulus of 14.2 GPa."]}, "run_times": {"this_calculation": ["r²SCAN relaxation in a fixed cell for the elastic constants, 3 runs (2 atoms, 7×7×7 k-mesh): from 3 s (1 step) to 11 s (3 steps) on 4 vCPUs (Intel Xeon), summing to 25 s.", "HSE06 relaxation in a fixed cell for the elastic constants, 2 runs (2 atoms, 4×4×4 k-mesh, 2 steps): 15 to 27 s each on 16 vCPUs (Intel Xeon).", "r²SCAN single point for the elastic constants, 4 runs (2 atoms): from 2 s (4×4×4 k-mesh) to 4 s (7×7×7 k-mesh) on 4 vCPUs (Intel Xeon), summing to 11 s.", "Together these used 14 vCPU-minutes."]}}